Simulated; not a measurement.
{"formula": "K3MgTi7O16", "space_group": "P1", "property": "magnetic ground state among collinear orders", "method": {"name": "r²SCAN+U (U = 1.4 eV on Ti)", "program": "dft", "known_error": "On oxides and halides with a U in our tests, it told rightly whether a magnet has a net moment or is an antiferromagnet in 158 of 184, missed measured ordered moments by 0.3 μB on average, and gave an order to 10 of 11 that really have none. Its competing phases and elements may have used any of our builds. Put on one zero, their energies agreed within 0.13 meV per atom in nine of ten, but about one magnetic run in fifty ended in another state."}, "notes": ["The moments are spins alone, and a site's is that within a sphere whose radius is about 0.4 of its atom's shortest bond.", "A label such as Ti7 counts that element's sites, in the structure's order.", "A U can give moments to a compound with one d electron that really has none, as it does the metal SrVO₃, and VO₂, whose ions really pair."], "caution": "Some of these results are doubtful; see the notes after them.", "values": {"magnetic_order": "ferromagnetic", "kind_of_order_is_decided_in_this_method": false, "net_moment_μB_per_formula_unit": 1.0, "magnetisation_T": 0.032, "site_moments_μB": {"Ti7": 0.04, "Ti6": 0.03, "Ti2": 0.62}}, "structure": {"cell": {"a": 7.109, "b": 7.113, "c": 8.098, "alpha": 98, "beta": 97.01, "gamma": 114.78}, "sites": [["K", "1a", 0, 0, 0], ["K", "1a", 0.354, 0.6679, 1.0368], ["K", "1a", 0.6814, 0.3274, 0.0097], ["Mg", "1a", 0.6943, 0.9908, 0.3865], ["Ti", "1a", -0.0672, 0.7411, 0.3774], ["Ti", "1a", 0.1324, 0.1768, 0.6428], ["Ti", "1a", 0.1939, 0.4899, 0.3922], ["Ti", "1a", 0.3841, 0.9312, 0.6451], ["Ti", "1a", 0.4454, 0.2319, 0.3781], ["Ti", "1a", 0.6318, 0.6814, 0.6421], ["Ti", "1a", 0.8858, 0.4286, 0.6501], ["O", "1a", -0.0325, 0.2654, 0.461], ["O", "1a", 0.0367, 0.5755, 0.2468], ["O", "1a", 0.0233, 0.343, 0.7988], ["O", "1a", 0.1205, 0.6665, 0.5899], ["O", "1a", 0.2087, 1.0034, 0.449], ["O", "1a", 0.3004, 0.0901, 0.7909], ["O", "1a", 0.281, 0.3313, 0.2451], ["O", "1a", 0.3738, 0.4261, 0.5847], ["O", "1a", 0.4508, 0.7525, 0.4533], ["O", "1a", 0.5155, 0.0811, 0.2307], ["O", "1a", 0.5561, 0.8563, 0.7893], ["O", "1a", 0.6099, 0.17, 0.5803], ["O", "1a", 0.708, 0.5029, 0.4453], ["O", "1a", 0.7842, 0.8071, 0.2278], ["O", "1a", 0.792, 0.5972, 0.7871], ["O", "1a", 0.8611, 0.9009, 0.5745]], "relaxed_in": "r²SCAN+U (U = 1.4 eV on Ti)", "starting_structure": "a guess, made by putting other elements into another crystal's structure, and relaxing or resizing it with learned potentials"}, "ground_state": {"method": "r²SCAN+U", "program": "dft", "energy_above_hull_meV_per_atom": 0}, "notes_on_the_results": {"notes": ["The crystal's relaxation moved far from the starting structure.", "The magnetic order is undecided, since the lowest states are too close to rank with confidence. One of them has opposed spins and no net moment, and the values are for another. The spins lie 7.1 Å or more apart and hardly couple, so they would be paramagnetic at all but the lowest temperatures.", "This is the lowest state found from nine collinear starts. With the full k-points, and relaxed only where that promised a gain, the best other state, in which the share of Ti2–Ti2 pairs that are opposed is all at 7.11 Å and none at 8.10 Å, lies within 0.1 meV per magnetic atom of it. The atoms that count as magnetic here are 1/7 of the Ti.", "The electrons with a U may settle in several states, and this is the lowest that a search found in this cell."]}}